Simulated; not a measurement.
{"formula": "Cu3Ag3Zn2", "space_group": "Pm", "property": "electric field gradients and quadrupole couplings", "method": {"name": "r²SCAN", "program": "dft", "known_error": "In our tests on 74 crystals, 83 quadrupole couplings of various elements lay typically 10% from the measured ones, and within 25% four times in five, though small ones can be far off."}, "notes": ["The gradients are for atoms at rest. Vzz is the tensor's principal value of largest size. A coupling is the size of eQVzz/h, for the isotope's tabulated quadrupole moment Q (Stone, IAEA, INDC(NDS)-0833, 2021). A site's number counts its element's sites in the structure's order."], "caution": "Some of these results are doubtful; see the notes after them.", "structure": {"cell": {"a": 5.402, "b": 4.418, "c": 5.424, "beta": 118.5}, "sites": [["Cu", "1a", 0, 0, 0], ["Cu", "1a", -0.0015, 0, 0.4918], ["Cu", "1b", 0.3048, 0.5, 0.6476], ["Ag", "1a", 0.5029, 0, 0.9799], ["Ag", "1b", 0.3234, 0.5, 0.1615], ["Ag", "1b", 0.8186, 0.5, 0.6699], ["Zn", "1a", 0.4826, 0, 0.4873], ["Zn", "1b", 0.8409, 0.5, 0.1804]], "relaxed_in": "r²SCAN", "starting_structure": "a calculated one from the Open Quantum Materials Database"}, "values": {"sites": {"Cu1": {"Vzz_1e21_V_per_m2": 0.91, "asymmetry": 0.68, "Vzz_axis": "at 70° to its shortest bond (to Ag)", "isotope": "63Cu", "quadrupole_coupling_size_MHz": 4.86, "highest_NQR_line_MHz": 2.61}, "Cu2": {"Vzz_1e21_V_per_m2": 0.91, "asymmetry": 0.46, "Vzz_axis": "along a (towards a neighbouring Zn)", "isotope": "63Cu", "quadrupole_coupling_size_MHz": 4.84, "highest_NQR_line_MHz": 2.51}, "Cu3": {"Vzz_1e21_V_per_m2": 0.9, "asymmetry": 0.81, "Vzz_axis": "towards a neighbouring Zn", "isotope": "63Cu", "quadrupole_coupling_size_MHz": 4.77, "highest_NQR_line_MHz": 2.63}, "Ag1": {"Vzz_1e21_V_per_m2": -1.92, "asymmetry": 0.28}, "Ag2": {"Vzz_1e21_V_per_m2": 1.46, "asymmetry": 1.0}, "Ag3": {"Vzz_1e21_V_per_m2": -1.85, "asymmetry": 0.28}, "Zn1": {"Vzz_1e21_V_per_m2": 0.43, "asymmetry": 0.39, "isotope": "67Zn", "quadrupole_coupling_size_MHz": 1.27, "highest_NQR_line_MHz": 0.371}, "Zn2": {"Vzz_1e21_V_per_m2": 0.59, "asymmetry": 0.61, "isotope": "67Zn", "quadrupole_coupling_size_MHz": 1.74, "highest_NQR_line_MHz": 0.49}}}, "ground_state": {"method": "r²SCAN", "program": "dft", "energy_above_hull_meV_per_atom": 92, "magnetic_order": "none"}, "notes_on_the_results": {"notes": ["At Cu1, a coarser mesh of k-points changes the gradient by 6%.", "At Cu2, a coarser mesh of k-points changes the gradient by 7%.", "At Cu3, a coarser mesh of k-points changes the gradient by 6%.", "By Löwdin's projections, Cu1's d orbitals hold 9.84 electrons, and dxy + dx²−y² − (dxz + dyz)/2 − dz² is 0.00, with z along the axis of Vzz; Cu2's d orbitals hold 9.83 electrons, and dxy + dx²−y² − (dxz + dyz)/2 − dz² is 0.00, with z along the axis of Vzz; Cu3's d orbitals hold 9.84 electrons, and dxy + dx²−y² − (dxz + dyz)/2 − dz² is 0.00, with z along the axis of Vzz. These counts move charge from anions to cations, so they compare only between sites with like neighbours, and to about 0.03 electron. A positive imbalance makes Vzz more positive, but uneven p orbitals, which aren't counted, often outweigh it.", "At Ag1, Ag2, Ag3, Zn1 and Zn2, a coarser mesh of k-points may change the gradient by up to a quarter, or by 0.04 × 10²¹ V/m² where it is small.", "Where the asymmetry is near 1, Vzz's sign and axis say little."]}, "run_times": {"this_property": ["r²SCAN single point with electric field gradients, 2 runs (8 atoms): 52 s (1,680 k-points) and 80 s (3,510 k-points) on 16 vCPUs (AMD EPYC).", "r²SCAN single point (8 atoms, 810 k-points): 34 s on 16 vCPUs (AMD EPYC).", "Together these used 44 vCPU-minutes."]}}